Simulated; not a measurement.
{"formula": "Ni5Rh4Cu", "space_group": "C2/m", "property": "Bader charges", "method": {"name": "r²SCAN, with Bader's analysis of the density", "program": "our DFT code", "known_error": "In our tests on over 100 crystals, our DFT code's and VASP's mean charges of an element differed by 0.01 e in the median, and by about 0.3 e at most, in perchlorates, where our DFT code's match a calculation with all the electrons."}, "notes": ["Sites are numbered by element in the order of the structure's list, and are given only where an element's atoms differ by 0.05 e or more.", "A Bader charge is not an oxidation state: in a salt it's usually smaller, and in an alloy it also counts how the atoms share the space.", "Our own script averages the atoms' charges, and gives any maximum of the density on a bond between two like atoms of a non-metal or metalloid to those atoms.", "Electrons between the atoms, as in an electride, count as an atom's unless the density has a maximum there.", "The remaining notes are on the crystal's structure and ground state.", "r²SCAN can give a metal moments that are too large, or that the real one lacks, and can choose the wrong order."], "caution": "The crystal's structure or ground state is in some doubt; see the notes after the results.", "structure": {"cell": {"a": 13.128, "b": 3.662, "c": 5.174, "beta": 101.99}, "sites": [["Ni", "2a", 0, 0, 0], ["Ni", "4i", 0.1969, 0, 0.098], ["Ni", "4i", 0.4002, 0, 0.7048], ["Rh", "4i", 0.2, 0, 0.6012], ["Rh", "4i", 0.4022, 0, 0.1924], ["Cu", "2c", 0, 0, 0.5]], "relaxed_in": "r²SCAN", "starting_structure": "a calculated one from the Alexandria database"}, "values": {"mean_charges_e": {"Ni": 0.16, "Rh": -0.23, "Cu": 0.16}, "charges_of_unlike_sites_e": {"Ni1": 0.12, "Ni2": 0.18, "Ni3": 0.15, "Rh1": -0.2, "Rh2": -0.27}, "mean_basin_volumes_Å3": {"Ni": 10.6, "Rh": 14.5, "Cu": 10.6}}, "ground_state": {"method": "r²SCAN", "program": "our DFT code", "energy_above_hull_meV_per_atom": 51, "magnetic_order": "ferromagnetic"}, "notes_on_the_results": {"notes": ["The remaining notes are on the crystal's structure and ground state.", "The ground state leaves out spin–orbit coupling, which is strong on Rh, and can change or remove the moments, and with them the order and any gap."]}, "run_times": {"this_property": ["Our DFT code, r²SCAN single point with Bader charges (10 atoms, 768 k-points, spin-polarised): 4.0 min on 16 vCPUs (Intel Xeon)."]}}